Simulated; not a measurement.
{"step": "Ru(CH3NC(CH3)NCH2)(Me-amd)(CO)2* → Ru(Me-amd)(CO)2* + CH3NC(CH3)NCH2*", "abbreviations": {"Me-amd": "N,N'-dimethylacetamidinate, C4H9N2"}, "face": "RuAl(110)", "about": "Part of a network of reactions for the thermal atomic layer deposition of RuAl on itself. The slab was cut from the crystal at rev-vdW-DF2's lattice (a = 2.993 Å), and is 6.3 Å thick, with its lowest 50% of atoms held and Al and Ru outermost. In rev-vdW-DF2 its surface energy is 42% above that of the lowest face that was tried, (100), at chemical potentials midway between those of the film's equilibria with its two neighbouring solids. In rev-vdW-DF2's tests of this slab with Cl, CO and an adatom, a finer k-mesh than the energies' moved an energy of adsorption by up to 0.007 eV (0.4%), a wider cell (where the site was the same) by 0.01 eV (0.6%), and more held layers by 0.05 eV (2.7%), where the percentages are of those energies' mean size. The clean slab has no moment in rev-vdW-DF2, but r²SCAN+rVV10 has a magnetic state that is 1 meV an atom lower, which isn't used.", "method": "Plane-wave PAW DFT in our DFT code. rev-vdW-DF2 made the structures and vibrations, from starts that learned potentials proposed, and r²SCAN+rVV10, optB88-vdW and RPBE are single points on those structures. optB88-vdW is close kin to rev-vdW-DF2, so their agreement shows little, and RPBE has no dispersion, so it binds large fragments too weakly. A star marks what is adsorbed. Each fragment is alone in its cell on a clean face, where a film that grows is crowded and rough. Energies are electronic, with no zero-point energy unless they say so. The slab is Al56Ru56, with its lowest 56 atoms held, in a cell of 1.77 nm² by 25 Å, with a dipole correction. Its k-mesh is 2×2 shifted for structures and 3×3 shifted for energies, which are extrapolated from a Gaussian smearing of 0.2 eV. Each energy had a search for lower electronic states. rev-vdW-DF2's also tested for a magnet, and the other methods have spin only where it found one. Wavenumbers are with the slab held still, so by the reduced mass the stretch of a bond to one of its atoms is too low, by up to about half where that atom is much the lighter. Reactants and products are each at their lowest found, and apart, from runs that aren't among those timed here. Atoms count as bonded within 1.22 times the sum of their covalent radii plus 0.1 Å, and hollows of different stacking aren't told apart.", "search": "The learned potential PET-MAD began 32 scans, and refined the lowest, which it also tried at 24 other places. Another learned potential climbed from 32 copies of the lowest tops. A second search began from a low pose of Ru(CH3NC(CH3)NCH2)(Me-amd)(CO)2* that DFT had relaxed. DFT tried 2 of the lowest paths, and a lower one may exist. Moves between sites and conformers are taken to be faster than the step. One calculator jumped between all these structures, which is the likely cause of any warning on its trajectory's energy.", "known_errors": ["Against 15 barriers of small molecules on Ru, Rh, Ir and NiAl, derived from measurements (three are those of functionals that match molecular beams, one of them RPBE), the mean absolute error was 0.41 eV (46% of the mean size) in rev-vdW-DF2, 0.50 (55%) in r²SCAN+rVV10, 0.35 (39%) in optB88-vdW and 0.16 (18%) in RPBE. On average rev-vdW-DF2 put the 7 from the gas 0.56 eV (77%) too low, the 5 splittings on the surface 0.29 eV (31%) too low and the 3 recombinations 0.28 eV (22%) too high. In rev-vdW-DF2, 29 differences between them of over 0.2 eV (0.87 on average) were 58% off, and 86% had the right sign. So rev-vdW-DF2 missed our pass mark (0.2 eV and 25%, with differences under 50% off and 85% right in sign). RPBE met it. Trends between faces are barely tested. No measured case had a halogen, a precursor or a large ligand, or was on Mo or a silicide.", "In all 26 whole reactions that were checked against tabulated enthalpies (of metal halides, carbonyls and RuO₄), all four methods put the way from the gaseous precursor to the film too far uphill, by a mean 1.6 to 1.9 eV a molecule (47% to 57% of the mean size). Their spread doesn't show this error, and how it's shared among the steps is unknown.", "A random 162 steps were searched again on PET-MAD alone, about three times as hard and from another seed. In rev-vdW-DF2 its top was over 0.1 eV lower (about 14% of a typical barrier) in 24, and that much higher in 11. Only 10 of the lower ones were converged saddles that lead to the products, and those were at most 0.5 eV lower.", "As a test of the program alone, VASP made r²SCAN+rVV10 single points on the same structures for 1099 steps of smaller fragments without spin. Its barriers differed from our DFT code's by a mean 0.004 eV (0.6% of their mean size), and by at most 0.03."], "outcome": "The top is a saddle that was converged on DFT's forces, with a negative curvature along its mode. DFT relaxations from its two sides gave the structures before and after it. Those could stop at 0.05 eV/Å, so either may be a shelf and no true minimum.", "top_above_the_reactants_eV": {"rev-vdW-DF2": 0.88, "r²SCAN+rVV10": 1.06, "optB88-vdW": 0.81, "RPBE": 0.88, "range": "0.25 eV, 28% of their mean size (0.25 eV without RPBE)"}, "reaction_energy_eV": {"rev-vdW-DF2": -0.36, "r²SCAN+rVV10": -0.3, "optB88-vdW": -0.39, "RPBE": -0.58, "range": "0.28 eV, 69% of their mean size (0.09 eV without RPBE)", "signs": "agree"}, "rates": {"about": "By transition-state theory, at kT/h over the highest in free energy of the top and the two sides, with no tunnelling, diffusion or count of equivalent paths. Where two fragments meet, a constant is per site, and is to be multiplied by both coverages. The adsorbate's atoms vibrate harmonically on a rigid slab, with imaginary modes and those under 50 cm⁻¹ raised to that, which understates the entropy of what is loosely bound.", "°C": [200, 300, 400], "forward": {"rev-vdW-DF2_zero_point_change_to_the_top_eV": 0.03, "rev-vdW-DF2_prefactor_over_the_top_at_300_°C_per_s": "1.1e+13", "log10_rate_constant_per_s": {"rev-vdW-DF2": [3.4, 5.1, 6.3], "r²SCAN+rVV10": [1.5, 3.5, 5.0], "optB88-vdW": [4.1, 5.7, 6.8], "RPBE": [3.4, 5.1, 6.3], "range": [2.6, 2.2, 1.8], "range_without_RPBE": [2.6, 2.2, 1.8]}}, "backward": {"rev-vdW-DF2_zero_point_change_to_the_top_eV": 0.06, "rev-vdW-DF2_prefactor_over_the_top_at_300_°C_per_s": "3.7e+11", "log10_rate_constant_per_s": {"rev-vdW-DF2": [-2.2, 0.2, 1.8], "r²SCAN+rVV10": [-3.5, -0.9, 0.9], "optB88-vdW": [-1.8, 0.5, 2.1], "RPBE": [-4.6, -1.8, 0.1], "range": [2.8, 2.3, 2.0], "range_without_RPBE": [1.7, 1.4, 1.2]}}}, "in_rev-vdW-DF2": {"apart": {"Ru(CH3NC(CH3)NCH2)(Me-amd)(CO)2*": "Ru to 2 Al and 2 Ru; C to 2 Ru; H to 1 Ru; N to 1 Ru (×3); C to 1 Al and 2 Ru (×2); O to 1 Ru (×2)", "Ru(Me-amd)(CO)2*": "Ru to 1 Al and 3 Ru; N to 1 Ru (×2); C to 1 Ru (×3)", "CH3NC(CH3)NCH2*": "C to 2 Ru; H to 1 Ru; N to 1 Al and 1 Ru; N to 1 Ru"}, "along_the_path": {"before": {"eV_against_the_top_on_the_structures_mesh": -0.31, "parting_Ru1–N5_Å": 2.2, "bonded": "Ru to 2 Al and 1 Ru; C to 1 Ru (×2); N to 1 Ru (×3); N to 1 Al and 1 Ru; C to 1 Al and 1 Ru; O to 1 Ru"}, "top": {"eV_against_the_top_on_the_structures_mesh": 0.0, "parting_Ru1–N5_Å": 3.28, "bonded": "Ru to 2 Al and 2 Ru; C to 1 Ru (×2); N to 1 Ru (×3); N to 1 Al and 1 Ru; C to 1 Al and 1 Ru; O to 1 Ru"}, "after": {"eV_against_the_top_on_the_structures_mesh": -0.22, "parting_Ru1–N5_Å": 3.88, "bonded": "Ru to 2 Al and 1 Ru; C to 1 Ru (×2); N to 1 Al and 1 Ru (×2); N to 1 Ru (×2); C to 1 Al and 1 Ru; O to 1 Ru"}}, "at_the_top": {"bonds_to_the_slab_Å": {"Ru1–Al(s)": [2.56, 2.64], "Ru1–Ru(s)": [2.68, 3.14], "C2–Ru(s)": [2.2], "N5–Ru(s)": [1.99], "N11–Ru(s)": [2.08], "N20–Al(s)": [2.11], "N20–Ru(s)": [2.27], "C21–Ru(s)": [2.14], "N26–Ru(s)": [2.1], "C31–Ru(s)": [2.18], "C31–Al(s)": [2.29], "O32–Ru(s)": [2.28]}, "own_bonds_Å": {"C2–N5": 1.38, "N5–C6": 1.33, "C6–C7": 1.5, "C6–N11": 1.34, "N11–C12": 1.46, "Ru1–N20": 2.37, "C16–N20": 1.47, "N20–C21": 1.43, "C21–C22": 1.51, "Ru1–N26": 2.05, "C21–N26": 1.45, "N26–C27": 1.47, "Ru1–C31": 1.93, "C31–O32": 1.23, "Ru1–C33": 1.88, "C33–O34": 1.17}, "bader_charge_e": -2.04, "bader_charges_e": {"Ru1": 0.29, "C2": 0.24, "N5": -1.25, "C6": 1.04, "C7": 0.03, "N11": -1.07, "C12": 0.32, "C16": 0.3, "N20": -1.21, "C21": 0.53, "C22": 0.03, "N26": -0.95, "C27": 0.32, "C31": 0.41, "O32": -1.08, "C33": 0.82, "O34": -1.14}, "work_function_eV": {"clean": 4.91, "with_it": 4.2}, "d_band_centre_of_the_bonded_atoms_when_clean_eV": -0.83, "largest_move_of_a_slab_atom_Å": 0.36, "wavenumbers_cm-1": "60i 48 53 83 91 94 113 119 125 127 140 159 168 178 188 192 202 235 242 243 261 277 282 293 300 313 324 335 351 362 363 400 411 433 459 483 498 508 523 527 541 551 586 648 710 729 818 863 958 974 1002 1004 1005 1047 1069 1075 1079 1086 1095 1099 1103 1121 1179 1197 1241 1346 1348 1367 1378 1391 1398 1403 1409 1411 1412 1415 1417 1424 1432 1437 1438 1444 1524 1555 1896 2856 2875 2875 2890 2899 2929 2940 2949 2957 2960 2982 3008 3012 3033 3036 3045 3054", "structure_Å": "Ru1 0.00 0.00 2.01; C2 2.63 -2.50 2.25; H3 2.76 -1.61 2.87; H4 3.43 -3.25 2.36; N5 1.35 -2.99 2.08; C6 0.48 -3.73 2.74; C7 0.80 -4.17 4.14; H8 0.79 -5.27 4.21; H9 1.79 -3.80 4.44; H10 0.06 -3.78 4.86; N11 -0.65 -4.08 2.11; C12 -1.65 -4.78 2.92; H13 -1.31 -5.79 3.23; H14 -2.57 -4.91 2.31; H15 -1.93 -4.21 3.82; C16 2.94 1.41 2.71; H17 3.54 2.32 2.79; H18 2.61 1.09 3.72; H19 3.59 0.61 2.29; N20 1.77 1.56 1.83; C21 0.83 2.60 2.11; C22 1.12 3.56 3.24; H23 1.06 3.05 4.22; H24 2.12 3.99 3.12; H25 0.40 4.38 3.23; N26 -0.49 1.99 2.04; C27 -1.52 2.54 2.93; H28 -1.74 3.60 2.68; H29 -2.44 1.96 2.81; H30 -1.20 2.48 3.98; C31 -1.86 -0.47 1.80; O32 -2.93 -0.63 2.37; C33 0.24 -0.68 3.75; O34 0.30 -1.07 4.85; Al(s) -0.80 -1.23 -0.09; Al(s) 1.66 0.48 0.01; Ru(s) -0.86 1.57 0.01; Ru(s) 1.63 -2.10 0.33; Ru(s) -0.82 -3.82 0.06; Ru(s) 1.58 3.09 0.17; Ru(s) -3.26 -0.37 0.14"}}, "notes": ["Whatever has over nine atoms other than H is in a wider cell than the rest. Each energy is taken against its own cell's clean slab."], "run_times": ["a search for a fragment's poses with the learned potential PET-MAD (146 atoms): 1,712 s on 16 vCPUs (Intel Xeon).", "a search for a step's saddles with the learned potential PET-MAD, 2 runs (146 atoms): 1,982 to 2,303 s each on 16 vCPUs (AMD EPYC, Intel Xeon).", "rev-vdW-DF2 search for a saddle and its ends in our DFT code, with the learned potential PET-MAD choosing the steps, 2 runs (146 atoms): 1,602 to 4,672 s each on 16 vCPUs (Intel Xeon).", "rev-vdW-DF2 relaxation of a slab in our DFT code (112 atoms): 59 s on 16 vCPUs (Intel Xeon).", "rev-vdW-DF2 single point on a slab in our DFT code, with a search for lower electronic states, 3 runs (112 to 146 atoms): 43 to 1,091 s each on 16 vCPUs (AMD EPYC, Intel Xeon).", "r²SCAN+rVV10 single point on a slab in our DFT code, with a search for lower electronic states, 2 runs (112 to 146 atoms): 177 to 365 s each on 16 vCPUs (AMD EPYC, Intel Xeon).", "optB88-vdW single point on a slab in our DFT code, with a search for lower electronic states, 2 runs (112 to 146 atoms): 111 to 302 s each on 16 vCPUs (AMD EPYC, Intel Xeon).", "RPBE single point on a slab in our DFT code, with a search for lower electronic states, 2 runs (112 to 146 atoms): 69 to 78 s each on 16 vCPUs (AMD EPYC).", "searches for saddles and their ends with a learned potential, and not DFT (146 atoms): 25 s on one shared H100.", "rev-vdW-DF2 force constants of an adsorbate by finite differences in our DFT code, 6 runs (146 atoms): 872 to 2,417 s each on 16 vCPUs (AMD EPYC, Intel Xeon)."]}